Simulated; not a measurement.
{"formula": "Ca3Al2Si3O12", "space_group": "Ia-3d", "property": "sound speeds, the Debye temperature, and rough estimates of the thermal conductivity", "method": {"name": "Christoffel's equation for sound, starting from the crystal as relaxed in optB88-vdW", "program": "VASP 6.6.1", "run_in": "optB88-vdW", "by_quantity": ["Debye temperature, longitudinal speed of sound, transverse speed of sound: optB88-vdW, from the elastic constants"], "in_general": "The elastic constants, from strained cells in the ground state's own method, give the speeds and the Debye temperature. Cahill's model gives the conductivity of a glass, and Slack's formula a rough one for the crystal, with no scattering calculated and the anharmonicity guessed from Poisson's ratio. In our test on 51 measured crystals, with r²SCAN's elastic constants, Slack's was typically off by a factor of 2.6, either way. The ground state's own program gives the stresses. Our own scripts fit the elastic constants to them, and apply the published formulas."}, "structure": {"cell": {"a": 11.901}, "sites": [["Ca", "24c", 0.125, 0, 0.25], ["Al", "16a", 0, 0, 0], ["Si", "24d", 0.375, 0, 0.25], ["O", "96h", 0.0378, 0.0458, 0.6512]], "relaxed_in": "optB88-vdW", "starting_structure": "a measured one from the Crystallography Open Database"}, "values": {"longitudinal_sound_speed_of_a_polycrystal_in_km/s": 9.17, "shear_sound_speed_of_a_polycrystal_in_km/s": 5.37, "Debye_mean_of_the_sound_speeds_in_km/s": 5.95, "highest_sound_speed_in_any_direction_in_km/s": 9.31, "lowest_sound_speed_in_any_direction_in_km/s": 5.25, "acoustic_impedance_of_a_polycrystal_in_MRayl": 32.5, "Debye_temperature_from_the_elastic_constants_in_K": 808, "least_lattice_thermal_conductivity_at_300_K_by_Cahill's_model_in_W/(m_K)": 1.57, "lattice_thermal_conductivity_at_300_K_by_Slack's_formula_in_W/(m_K)": 7.2}, "notes_on_the_results": {"notes": ["Sound, from the elastic constants by VASP's optB88-vdW: in a polycrystal 9.17 km/s lengthwise and 5.37 in shear, from a bulk modulus of 162 GPa, a shear modulus of 102 GPa and a density of 3.55 g/cm³. Its acoustic impedance is 32.5 MRayl.", "The three waves' speeds in km/s are 9.31, 5.25 and 5.25 along a. Over all directions they range from 5.25 to 9.31.", "Debye temperature: 808 K, from a mean speed of 5.95 km/s, which is over the single crystal's directions and weights the slowest waves most.", "Cahill's model gives 1.57 W/(m K) at 300 K for the conductivity that its lattice would have as a glass, which is roughly the least that it could have.", "Slack's formula gives 7.2 W/(m K) at 300 K, for 80 atoms in the primitive cell and a Grüneisen parameter of 1.45, which is only guessed from Poisson's ratio, 0.24. No scattering of phonons was calculated."]}, "run_times": {"this_calculation": ["The learned potential PET-OMat, finite-difference Hessian to precondition DFT's relaxation, 2 runs (80 atoms): 26 to 28 s each on 4 vCPUs (AMD EPYC).", "VASP, optB88-vdW relaxation in a fixed cell for the elastic constants, 2 runs (80 atoms, 3×3×3 k-mesh, 3 steps): 23 to 25 min each on 32 vCPUs (Intel Xeon).", "Together these used 26 vCPU-hours."]}}